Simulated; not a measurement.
{"formula": "MgZnSe2", "space_group": "Pmn2_1", "property": "electronic permittivity and Born charges", "method": {"name": "HSE06 perturbation theory, with the ions held, on the structure from r²SCAN+rVV10", "program": "dft", "known_error": "In our tests of HSE06 on 19 crystals without moments, the electronic permittivity was typically 2% from the measured one, and at worst 35% too low."}, "notes": ["Those differ slightly, which adds to the error of any difference between the runs, and can by itself fail a check.", "The indices and the reflectance, at normal incidence, hold well below the gap and above the vibrations, and the polarisability is by Clausius and Mossotti's relation. A single permittivity is a mean over directions, and the single index and the reflectance follow from the mean electronic permittivity. The principal indices are listed lowest first, and the birefringence is their spread.", "Tensors have x along a and y in the plane of a and b, and a Born tensor is that of the atom at its site's listed position, with a row for each direction of the field. An element's sites are numbered in the structure's order.", "The structure's stability wasn't tested in HSE06.", "The remaining notes are on the crystal's structure and ground state.", "The gap in r²SCAN+rVV10 is typically 20 to 30% too narrow, by our tests."], "caution": "Some of these results are doubtful; see the notes after them.", "structure": {"cell": {"a": 4.08, "b": 8.203, "c": 5.783}, "sites": [["Mg", "2a", 0, 0.1315, 0], ["Zn", "2a", 0, 0.6188, 0.004], ["Se", "2a", 0, 0.3832, 0.264], ["Se", "2a", 0, 0.8679, 0.2374]], "relaxed_in": "r²SCAN+rVV10", "starting_structure": "a calculated one from the Alexandria database"}, "values": {"electronic_permittivity": 5.06, "refractive_index": 2.25, "principal_refractive_indices": [2.241, 2.246, 2.26], "birefringence": 0.019, "reflectance_below_the_gap": 0.148, "electronic_polarisability_Å3_per_formula_unit": 13.3, "electronic_permittivity_tensor": [[5.11, 0, 0], [0, 5.02, 0], [0, 0, 5.05]], "born_charges_e": [{"site": "Mg", "mean": 1.93, "tensor": [[1.83, 0, 0], [0, 2.01, -0.12], [0, 0.13, 1.96]]}, {"site": "Zn", "mean": 2.02, "tensor": [[2.13, 0, 0], [0, 1.94, 0.09], [0, -0.14, 1.98]]}, {"site": "Se1", "mean": -1.98, "tensor": [[-2.13, 0, 0], [0, -1.82, 0.1], [0, 0, -1.98]]}, {"site": "Se2", "mean": -1.97, "tensor": [[-1.83, 0, 0], [0, -2.13, -0.11], [0, -0.02, -1.95]]}]}, "ground_state": {"method": "r²SCAN+rVV10", "program": "dft", "energy_above_hull_meV_per_atom": 25, "magnetic_order": "none"}, "notes_on_the_results": {"notes": ["The field's k-mesh was a little too coarse. So HSE06's response is corrected by two thirds of the change that r²SCAN shows from that mesh to a converged one, since HSE06's electronic permittivity changed by about that share in our tests. Uncorrected, the mean electronic permittivity is 5.02."]}, "run_times": {"this_property": ["HSE06 single point (8 atoms, 45 k-points): 22 s on 16 vCPUs (AMD EPYC).", "HSE06 DFPT permittivity and Born charges with their ground state (8 atoms, 45 k-points): 11 min on 16 vCPUs (AMD EPYC).", "r²SCAN DFPT permittivity and Born charges with their ground state (8 atoms, 45 k-points): 2.9 min on 4 vCPUs (AMD EPYC).", "r²SCAN DFPT permittivity and Born charges with their ground state (8 atoms, 80 k-points, 350-point k-mesh for the density and further k-points of its own for the field's response): 69 s on 16 vCPUs (Intel Xeon).", "Together these used 3.6 vCPU-hours."]}}